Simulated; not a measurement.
{"series": "The ions of RuHₙF, in the gas", "what_changes": "the number of H ligands, n", "about": "These values are gathered from the members' own records, and the series may have further members that aren't given here. A pair of members is compared in the methods that have both. The methods disagree on it if two put it in opposite orders, each by more than any stated margin, and it's otherwise too close to tell if one is within that margin. Signs are counted likewise. A percentage is null where the mean size is within the margin. Agreement between methods doesn't show that they're right.", "quantities": [{"quantity": "the vertical ionisation energy, in eV", "methods_and_checks": ["Single points in PySCF, in a triple-zeta basis with diffuse functions (quadruple zeta for CCSD(T)), on ωB97X-D3(BJ) structures, with a shared spin–orbit shift and, unless the value is vertical, zero-point energy. A member may never have been made. The check that follows covers only the members that are marked as within it. On 24 measured vertical ionisation energies of transition metals' compounds (d⁰ and d¹⁰ halides and oxides, metallocenes and two carbonyls), ωB97M-V is off by a mean of 0.22 eV (2.3%), which passes the limit of 5% that was set beforehand, as do its trends."], "members": [{"member": "RuF", "note": "The spin–orbit shift, which is only rough for a transition metal's ions, is 0.16 eV for this value.", "ωB97M-V": 8.41, "PBE0-D3(BJ)": 8.33, "r²SCAN-D4": 8.27, "B2GP-PLYP-D3(BJ)": 8.31, "CCSD(T)": 8.23}, {"member": "RuHF", "note": "In the reference determinant of B2GP-PLYP-D3(BJ), RuHF⁺ at the neutral's structure is a mixture of spins (⟨S²⟩ is 4.13, against 3.75 for a pure quartet), which makes B2GP-PLYP-D3(BJ) less sure. The triplet of RuHF lies too close to its quintet to be sure of its spin.", "ωB97M-V": 9.84, "PBE0-D3(BJ)": 9.91, "r²SCAN-D4": 9.85, "B2GP-PLYP-D3(BJ)": 10.04, "CCSD(T)": 10.03}, {"member": "RuH2F", "note": "The methods disagree on the spin of RuH2F: in CCSD(T) the quartet, at the anion's structure, is 0.06 eV below the relaxed doublet that is given, in electronic energy. One start of RuH2F rearranged or fell apart, and ended 0.3 eV lower in the search's def2-SVP. The values are for the intact form.", "ωB97M-V": 9.43, "PBE0-D3(BJ)": 9.28, "r²SCAN-D4": 9.14, "B2GP-PLYP-D3(BJ)": 9.31, "CCSD(T)": 9.28}], "agreement": {"margin": 0.05, "all methods": {"on_each_member's_sign": {"agree": 3, "disagree": 0}, "on_each_pair's_order": {"agree": 3, "disagree": 0}}, "PBE0-D3(BJ) against ωB97M-V": {"on_each_member's_sign": {"agree": 3, "disagree": 0}, "on_each_pair's_order": {"agree": 3, "disagree": 0}, "mean_difference": -0.0533, "mean_absolute_difference_as_percent_of_the_mean_size": 1.1, "mean_absolute_difference_in_changes_between_members_as_percent_of_their_mean_size": 15.4}, "r²SCAN-D4 against ωB97M-V": {"on_each_member's_sign": {"agree": 3, "disagree": 0}, "on_each_pair's_order": {"agree": 3, "disagree": 0}, "mean_difference": -0.14, "mean_absolute_difference_as_percent_of_the_mean_size": 1.6, "mean_absolute_difference_in_changes_between_members_as_percent_of_their_mean_size": 21.0}, "B2GP-PLYP-D3(BJ) against ωB97M-V": {"on_each_member's_sign": {"agree": 3, "disagree": 0}, "on_each_pair's_order": {"agree": 3, "disagree": 0}, "mean_difference": -0.00667, "mean_absolute_difference_as_percent_of_the_mean_size": 1.5, "mean_absolute_difference_in_changes_between_members_as_percent_of_their_mean_size": 22.4}, "CCSD(T) against ωB97M-V": {"on_each_member's_sign": {"agree": 3, "disagree": 0}, "on_each_pair's_order": {"agree": 3, "disagree": 0}, "mean_difference": -0.0467, "mean_absolute_difference_as_percent_of_the_mean_size": 1.9, "mean_absolute_difference_in_changes_between_members_as_percent_of_their_mean_size": 25.9}}}, {"quantity": "the adiabatic ionisation energy, in eV", "methods_and_checks": ["Single points in PySCF, in a triple-zeta basis with diffuse functions (quadruple zeta for CCSD(T)), on ωB97X-D3(BJ) structures, with a shared spin–orbit shift and, unless the value is vertical, zero-point energy. A member may never have been made. Each ion has the lowest form that any start reached. Other isomers weren't searched for, and may lie lower. The check that follows covers only the members that are marked as within it. On 23 measured adiabatic ionisation energies of transition metals' compounds (small oxides, carbonyls, Cp compounds and three monofluorides), ωB97M-V is off by a mean of 0.22 eV (2.9%), which passes the limit of 5% that was set beforehand, as do its trends."], "members": [{"member": "RuF", "note": "The spin–orbit shift, which is only rough for a transition metal's ions, is 0.16 eV for this value.", "ωB97M-V": 8.32, "PBE0-D3(BJ)": 8.21, "r²SCAN-D4": 8.16, "B2GP-PLYP-D3(BJ)": 8.21, "CCSD(T)": 8.14}, {"member": "RuHF", "note": "The triplet of RuHF lies too close to its quintet to be sure of its spin.", "ωB97M-V": 8.9, "PBE0-D3(BJ)": 8.91, "r²SCAN-D4": 8.82, "B2GP-PLYP-D3(BJ)": 8.94, "CCSD(T)": 8.98}, {"member": "RuH2F", "note": "The methods disagree on the spin of RuH2F: in CCSD(T) the quartet, at the anion's structure, is 0.06 eV below the relaxed doublet that is given, in electronic energy. RuH2F⁺ has 1 new H–H contact at a bonding distance (0.77 Å). So this value isn't comparable with an intact ion's. One start of RuH2F rearranged or fell apart, and ended 0.3 eV lower in the search's def2-SVP. The values are for the intact form.", "ωB97M-V": 8.35, "PBE0-D3(BJ)": 8.28, "r²SCAN-D4": 8.45, "B2GP-PLYP-D3(BJ)": 8.18, "CCSD(T)": 8.24}], "agreement": {"margin": 0.05, "all methods": {"on_each_member's_sign": {"agree": 3, "disagree": 0}, "on_each_pair's_order": {"agree": 2, "disagree": 0, "too_close_to_tell": 1}}, "PBE0-D3(BJ) against ωB97M-V": {"on_each_member's_sign": {"agree": 3, "disagree": 0}, "on_each_pair's_order": {"agree": 2, "disagree": 0, "too_close_to_tell": 1}, "mean_difference": -0.0567, "mean_absolute_difference_as_percent_of_the_mean_size": 0.7, "mean_absolute_difference_in_changes_between_members_as_percent_of_their_mean_size": 20.7}, "r²SCAN-D4 against ωB97M-V": {"on_each_member's_sign": {"agree": 3, "disagree": 0}, "on_each_pair's_order": {"agree": 2, "disagree": 0, "too_close_to_tell": 1}, "mean_difference": -0.0467, "mean_absolute_difference_as_percent_of_the_mean_size": 1.3, "mean_absolute_difference_in_changes_between_members_as_percent_of_their_mean_size": 44.8}, "B2GP-PLYP-D3(BJ) against ωB97M-V": {"on_each_member's_sign": {"agree": 3, "disagree": 0}, "on_each_pair's_order": {"agree": 2, "disagree": 0, "too_close_to_tell": 1}, "mean_difference": -0.08, "mean_absolute_difference_as_percent_of_the_mean_size": 1.3, "mean_absolute_difference_in_changes_between_members_as_percent_of_their_mean_size": 36.2}, "CCSD(T) against ωB97M-V": {"on_each_member's_sign": {"agree": 3, "disagree": 0}, "on_each_pair's_order": {"agree": 2, "disagree": 0, "too_close_to_tell": 1}, "mean_difference": -0.07, "mean_absolute_difference_as_percent_of_the_mean_size": 1.4, "mean_absolute_difference_in_changes_between_members_as_percent_of_their_mean_size": 44.8}}}, {"quantity": "the adiabatic electron affinity, in eV", "methods_and_checks": ["Single points in PySCF, in a triple-zeta basis with diffuse functions (quadruple zeta for CCSD(T)), on ωB97X-D3(BJ) structures, with a shared spin–orbit shift and, unless the value is vertical, zero-point energy. A member may never have been made. Each ion has the lowest form that any start reached. Other isomers weren't searched for, and may lie lower. The check that follows covers only the members that are marked as within it. On 36 measured adiabatic electron affinities of transition metals' compounds (mostly oxides and carbonyls, with only two halides), ωB97M-V is off by a mean of 0.20 eV (9.8%), which passes the limit of 12% that was set beforehand, as do its trends."], "members": [{"member": "RuF", "note": "ωB97M-V is 0.44 eV from CCSD(T) for this value, so the main value is unsure. The spin–orbit shift, which is only rough for a transition metal's ions, is 0.16 eV for this value.", "ωB97M-V": 1.13, "PBE0-D3(BJ)": 1.25, "r²SCAN-D4": 1.45, "B2GP-PLYP-D3(BJ)": 1.32, "CCSD(T)": 1.57}, {"member": "RuHF", "note": "The triplet of RuHF lies too close to its quintet to be sure of its spin.", "ωB97M-V": 1.96, "PBE0-D3(BJ)": 1.75, "r²SCAN-D4": 1.78, "B2GP-PLYP-D3(BJ)": 1.92, "CCSD(T)": 1.91}, {"member": "RuH2F", "note": "The methods disagree on the spin of RuH2F: in CCSD(T) the quartet, at the anion's structure, is 0.06 eV below the relaxed doublet that is given, in electronic energy. One start of RuH2F rearranged or fell apart, and ended 0.3 eV lower in the search's def2-SVP. The values are for the intact form.", "ωB97M-V": 2.07, "PBE0-D3(BJ)": 2.01, "r²SCAN-D4": 2.02, "B2GP-PLYP-D3(BJ)": 2.17, "CCSD(T)": 2.19}], "agreement": {"margin": 0.05, "all methods": {"on_each_member's_sign": {"agree": 3, "disagree": 0}, "on_each_pair's_order": {"agree": 3, "disagree": 0}}, "PBE0-D3(BJ) against ωB97M-V": {"on_each_member's_sign": {"agree": 3, "disagree": 0}, "on_each_pair's_order": {"agree": 3, "disagree": 0}, "mean_difference": -0.05, "mean_absolute_difference_as_percent_of_the_mean_size": 7.6, "mean_absolute_difference_in_changes_between_members_as_percent_of_their_mean_size": 35.1}, "r²SCAN-D4 against ωB97M-V": {"on_each_member's_sign": {"agree": 3, "disagree": 0}, "on_each_pair's_order": {"agree": 3, "disagree": 0}, "mean_difference": 0.03, "mean_absolute_difference_as_percent_of_the_mean_size": 10.7, "mean_absolute_difference_in_changes_between_members_as_percent_of_their_mean_size": 53.2}, "B2GP-PLYP-D3(BJ) against ωB97M-V": {"on_each_member's_sign": {"agree": 3, "disagree": 0}, "on_each_pair's_order": {"agree": 3, "disagree": 0}, "mean_difference": 0.0833, "mean_absolute_difference_as_percent_of_the_mean_size": 6.4, "mean_absolute_difference_in_changes_between_members_as_percent_of_their_mean_size": 24.5}, "CCSD(T) against ωB97M-V": {"on_each_member's_sign": {"agree": 3, "disagree": 0}, "on_each_pair's_order": {"agree": 3, "disagree": 0}, "mean_difference": 0.17, "mean_absolute_difference_as_percent_of_the_mean_size": 11.8, "mean_absolute_difference_in_changes_between_members_as_percent_of_their_mean_size": 52.1}}}, {"quantity": "the peak of the total cross section for ionisation by electrons, in Å²", "methods_and_checks": ["The binary-encounter-Bethe (BEB) model, on PySCF's Hartree–Fock orbitals with its threshold moved to DFT's ionisation energy, or on G₀W₀'s levels from ωB97X-D3(BJ). Both have core potentials beyond Ne. On 1 measured peak cross section of a transition metal's compound, BEB on Hartree–Fock's levels is off by 0.30 Å² (2.0%), but that is too few to judge."], "members": [{"member": "RuF", "BEB on Hartree–Fock's levels": 7.08, "BEB on G₀W₀'s levels": 8.51}, {"member": "RuHF", "note": "The triplet of RuHF lies too close to its quintet to be sure of its spin.", "BEB on Hartree–Fock's levels": 5.95, "BEB on G₀W₀'s levels": 7.23}, {"member": "RuH2F", "note": "The methods disagree on the spin of RuH2F: in CCSD(T) the quartet, at the anion's structure, is 0.06 eV below the relaxed doublet that is given, in electronic energy. One start of RuH2F rearranged or fell apart, and ended 0.3 eV lower in the search's def2-SVP. The values are for the intact form.", "BEB on Hartree–Fock's levels": 6.8, "BEB on G₀W₀'s levels": 8.31}], "agreement": {"BEB on G₀W₀'s levels against BEB on Hartree–Fock's levels": {"on_each_member's_sign": {"agree": 3, "disagree": 0}, "on_each_pair's_order": {"agree": 3, "disagree": 0}, "mean_difference": 1.41, "mean_absolute_difference_as_percent_of_the_mean_size": 21.3, "mean_absolute_difference_in_changes_between_members_as_percent_of_their_mean_size": 20.4}}}, {"quantity": "the mean static electronic polarisability, in Å³", "methods_and_checks": ["ωB97M-V without its VV10 term, in PySCF, with all electrons in x2c-TZVPPall and diffuse functions. The polarisability is the electronic part alone, from the dipole in small static fields. The check that follows covers only the members that are marked as within it. On 16 measured polarisabilities (of hydrides, halides, three metallocenes and OsO4), ωB97M-V is off by a mean of 0.31 Å³ (3.6%), which passes the limit of 6% that was set beforehand, as do its trends."], "members": [{"member": "RuF", "ωB97M-V": 4.97}, {"member": "RuHF", "note": "The triplet of RuHF lies too close to its quintet to be sure of its spin.", "ωB97M-V": 5.68}, {"member": "RuH2F", "note": "The methods disagree on the spin of RuH2F: in CCSD(T) the quartet, at the anion's structure, is 0.06 eV below the relaxed doublet that is given, in electronic energy. One start of RuH2F rearranged or fell apart, and ended 0.3 eV lower in the search's def2-SVP. The values are for the intact form.", "ωB97M-V": 5.75}]}]}